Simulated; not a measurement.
{"formula": "SrFe2(PO4)2", "space_group": "P2_1/c", "property": "infrared spectrum", "method": {"name": "r²SCAN+U (U = 2.5 eV on Fe), from the harmonic vibrations at Γ and the Born charges, with those charges from Berry phases, and with the electronic permittivity in HSE06", "program": "dft", "known_error": "In our tests of r²SCAN on 200 measured infrared and Raman lines of 41 crystals, half of the frequencies were within 1.6% and nine in ten within 7%, soft ones worst, but no intensity was compared with a measurement; none of those tests was on a magnet."}, "notes": ["In our tests HSE06's electronic permittivity was 5% below the measured one in MnO, and 7 to 25% below PBEsol+U's in four oxides.", "By symmetry, the optical modes are 39Ag + 39Bg, seen in Raman spectra alone; and 38Au + 37Bu, seen in infrared spectra alone.", "Only a few kinds of bond are examined in naming a mode's motion, so it may also stretch others.", "The lines are at their harmonic, transverse frequencies. Stability away from Γ wasn't calculated. Intensities are areas, averaged over directions and for a mole of the formula as it's written. A relative one has the largest as 100, and is null where symmetry forbids the line. Brackets give the direction of the field that is absorbed. Only the main shares of the kinetic energy are given.", "The remaining notes are on the crystal's structure and ground state.", "In our tests on oxides, the gap in r²SCAN with a U missed measured ones by 0.5 eV on average, and was about as often too wide as too narrow.", "r²SCAN+U can choose the wrong magnetic order, or give one to a crystal that really has none."], "structure": {"cell": {"a": 9.387, "b": 6.874, "c": 10.552, "beta": 109.57}, "sites": [["Sr", "4e", 0.1963, 0.1207, 0.4836], ["Fe", "4e", 0.2145, 0.6061, 0.665], ["Fe", "4e", 0.4187, 0.651, 0.3826], ["P", "4e", 0.0758, 0.6463, 0.3782], ["P", "4e", 0.4648, 0.1709, 0.3295], ["O", "4e", 0.0503, 0.684, 0.9623], ["O", "4e", 0.0722, 0.0826, 0.2274], ["O", "4e", 0.1532, 0.0159, 0.9797], ["O", "4e", 0.1919, 0.6956, 0.3059], ["O", "4e", 0.3634, 0.6536, 0.1412], ["O", "4e", 0.3904, 0.5131, 0.8621], ["O", "4e", 0.3935, 0.2062, 0.1768], ["O", "4e", 0.4347, 0.1584, 0.9142]], "relaxed_in": "r²SCAN+U (U = 2.5 eV on Fe)", "starting_structure": "a calculated one from the Materials Project"}, "values": {"infrared_active_lines": 75, "strongest_line_cm-1": 1024, "its_intensity_km_per_mol": 1034, "total_intensity_km_per_mol": 8359, "highest_polar_longitudinal_frequency_cm-1": 1162, "lines": [{"frequency_cm-1": 56, "symmetry": "Bu (⊥ b)", "relative_intensity": 3, "raman_active": false, "kinetic_energy": "O 49%, Fe 36%"}, {"frequency_cm-1": 67, "symmetry": "Au (∥ b)", "relative_intensity": 0, "raman_active": false, "kinetic_energy": "Fe 35%, Sr 32%, O 30%"}, {"frequency_cm-1": 74, "symmetry": "Bg", "relative_intensity": null, "raman_active": true, "kinetic_energy": "O 44%, Sr 30%, Fe 20%"}, {"frequency_cm-1": 82, "symmetry": "Ag", "relative_intensity": null, "raman_active": true, "kinetic_energy": "O 41%, Sr 23%, Fe 21%"}, {"frequency_cm-1": 84, "symmetry": "Bu (⊥ b)", "relative_intensity": 0, "raman_active": false, "kinetic_energy": "Sr 43%, Fe 28%, O 26%"}, {"frequency_cm-1": 86, "symmetry": "Au (∥ b)", "relative_intensity": 3, "raman_active": false, "kinetic_energy": "Fe 51%, O 32%"}, {"frequency_cm-1": 89, "symmetry": "Bg", "relative_intensity": null, "raman_active": true, "kinetic_energy": "Fe 74%, O 18%"}, {"frequency_cm-1": 91, "symmetry": "Ag", "relative_intensity": null, "raman_active": true, "kinetic_energy": "Fe 66%, O 23%"}, {"frequency_cm-1": 97, "symmetry": "Au (∥ b)", "relative_intensity": 0, "raman_active": false, "kinetic_energy": "Sr 69%"}, {"frequency_cm-1": 98, "symmetry": "Bg", "relative_intensity": null, "raman_active": true, "kinetic_energy": "Sr 40%, O 30%, Fe 25%"}, {"frequency_cm-1": 99, "symmetry": "Ag", "relative_intensity": null, "raman_active": true, "kinetic_energy": "Sr 50%, O 25%"}, {"frequency_cm-1": 99, "symmetry": "Bu (⊥ b)", "relative_intensity": 0, "raman_active": false, "kinetic_energy": "Fe 47%, O 32%, Sr 16%"}, {"frequency_cm-1": 104, "symmetry": "Bu (⊥ b)", "relative_intensity": 0, "raman_active": false, "kinetic_energy": "Fe 55%, O 24%"}, {"frequency_cm-1": 114, "symmetry": "Ag", "relative_intensity": null, "raman_active": true, "kinetic_energy": "Sr 51%, Fe 29%, O 17%"}, {"frequency_cm-1": 115, "symmetry": "Bg", "relative_intensity": null, "raman_active": true, "kinetic_energy": "Fe 53%, Sr 27%, O 20%"}, {"frequency_cm-1": 116, "symmetry": "Bu (⊥ b)", "relative_intensity": 4, "raman_active": false, "kinetic_energy": "O 38%, Sr 35%, Fe 17%"}, {"frequency_cm-1": 120, "symmetry": "Bg", "relative_intensity": null, "raman_active": true, "kinetic_energy": "O 40%, Sr 33%, Fe 20%"}, {"frequency_cm-1": 120, "symmetry": "Ag", "relative_intensity": null, "raman_active": true, "kinetic_energy": "Sr 48%, Fe 37%"}, {"frequency_cm-1": 126, "symmetry": "Ag", "relative_intensity": null, "raman_active": true, "kinetic_energy": "Fe 49%, O 30%"}, {"frequency_cm-1": 127, "symmetry": "Bg", "relative_intensity": null, "raman_active": true, "kinetic_energy": "Sr 43%, Fe 30%, O 18%"}, {"frequency_cm-1": 128, "symmetry": "Au (∥ b)", "relative_intensity": 0, "raman_active": false, "kinetic_energy": "Sr 46%, Fe 31%, O 18%"}, {"frequency_cm-1": 131, "symmetry": "Ag", "relative_intensity": null, "raman_active": true, "kinetic_energy": "Fe 45%, O 29%, Sr 15%"}, {"frequency_cm-1": 132, "symmetry": "Bg", "relative_intensity": null, "raman_active": true, "kinetic_energy": "Sr 43%, O 40%"}, {"frequency_cm-1": 135, "symmetry": "Bu (⊥ b)", "relative_intensity": 4, "raman_active": false, "kinetic_energy": "Sr 48%, Fe 27%, O 18%"}, {"frequency_cm-1": 136, "symmetry": "Au (∥ b)", "relative_intensity": 4, "raman_active": false, "kinetic_energy": "O 59%, Fe 23%"}, {"frequency_cm-1": 140, "symmetry": "Bu (⊥ b)", "relative_intensity": 9, "raman_active": false, "kinetic_energy": "O 47%, Fe 37%"}, {"frequency_cm-1": 142, "symmetry": "Au (∥ b)", "relative_intensity": 0, "raman_active": false, "kinetic_energy": "Fe 49%, O 27%, Sr 20%"}, {"frequency_cm-1": 144, "symmetry": "Au (∥ b)", "relative_intensity": 0, "raman_active": false, "kinetic_energy": "O 53%, Fe 21%, P 16%"}, {"frequency_cm-1": 147, "symmetry": "Bg", "relative_intensity": null, "raman_active": true, "kinetic_energy": "O 46%, Sr 26%, Fe 23%"}, {"frequency_cm-1": 147, "symmetry": "Ag", "relative_intensity": null, "raman_active": true, "kinetic_energy": "O 62%, Sr 23%"}, {"frequency_cm-1": 153, "symmetry": "Ag", "relative_intensity": null, "raman_active": true, "kinetic_energy": "O 56%, Fe 30%"}, {"frequency_cm-1": 155, "symmetry": "Au (∥ b)", "relative_intensity": 2, "raman_active": false, "kinetic_energy": "O 48%, Fe 32%"}, {"frequency_cm-1": 158, "symmetry": "Bg", "relative_intensity": null, "raman_active": true, "kinetic_energy": "Fe 44%, O 39%"}, {"frequency_cm-1": 162, "symmetry": "Bu (⊥ b)", "relative_intensity": 2, "raman_active": false, "kinetic_energy": "O 73%"}, {"frequency_cm-1": 168, "symmetry": "Bu (⊥ b)", "relative_intensity": 14, "raman_active": false, "kinetic_energy": "O 61%, Sr 19%"}, {"frequency_cm-1": 170, "symmetry": "Au (∥ b)", "relative_intensity": 0, "raman_active": false, "kinetic_energy": "O 46%, Fe 25%, Sr 20%"}, {"frequency_cm-1": 174, "symmetry": "Au (∥ b)", "relative_intensity": 0, "raman_active": false, "kinetic_energy": "O 55%, Fe 22%, Sr 15%"}, {"frequency_cm-1": 175, "symmetry": "Ag", "relative_intensity": null, "raman_active": true, "kinetic_energy": "O 70%"}, {"frequency_cm-1": 177, "symmetry": "Bg", "relative_intensity": null, "raman_active": true, "kinetic_energy": "O 69%"}, {"frequency_cm-1": 177, "symmetry": "Bg", "relative_intensity": null, "raman_active": true, "kinetic_energy": "O 41%, Fe 37%, Sr 16%"}, {"frequency_cm-1": 179, "symmetry": "Ag", "relative_intensity": null, "raman_active": true, "kinetic_energy": "O 60%, Sr 21%"}, {"frequency_cm-1": 185, "symmetry": "Au (∥ b)", "relative_intensity": 3, "raman_active": false, "kinetic_energy": "O 62%, P 17%"}, {"frequency_cm-1": 189, "symmetry": "Au (∥ b)", "relative_intensity": 14, "raman_active": false, "kinetic_energy": "O 56%, Fe 21%, Sr 16%"}, {"frequency_cm-1": 190, "symmetry": "Ag", "relative_intensity": null, "raman_active": true, "kinetic_energy": "Fe 43%, O 36%, P 18%"}, {"frequency_cm-1": 190, "symmetry": "Bu (⊥ b)", "relative_intensity": 9, "raman_active": false, "kinetic_energy": "O 59%, Sr 18%, Fe 17%"}, {"frequency_cm-1": 198, "symmetry": "Bg", "relative_intensity": null, "raman_active": true, "kinetic_energy": "O 61%, P 25%", "motion": "shifts PO₄ groups"}, {"frequency_cm-1": 200, "symmetry": "Ag", "relative_intensity": null, "raman_active": true, "kinetic_energy": "O 40%, Fe 34%"}, {"frequency_cm-1": 200, "symmetry": "Bu (⊥ b)", "relative_intensity": 5, "raman_active": false, "kinetic_energy": "O 51%, Fe 29%"}, {"frequency_cm-1": 213, "symmetry": "Bg", "relative_intensity": null, "raman_active": true, "kinetic_energy": "O 53%, Fe 27%, P 17%"}, {"frequency_cm-1": 213, "symmetry": "Bu (⊥ b)", "relative_intensity": 4, "raman_active": false, "kinetic_energy": "O 52%, Fe 28%, P 17%"}, {"frequency_cm-1": 216, "symmetry": "Ag", "relative_intensity": null, "raman_active": true, "kinetic_energy": "O 54%, Fe 35%"}, {"frequency_cm-1": 218, "symmetry": "Au (∥ b)", "relative_intensity": 0, "raman_active": false, "kinetic_energy": "O 50%, Fe 40%"}, {"frequency_cm-1": 223, "symmetry": "Bg", "relative_intensity": null, "raman_active": true, "kinetic_energy": "O 54%, Fe 41%"}, {"frequency_cm-1": 225, "symmetry": "Au (∥ b)", "relative_intensity": 18, "raman_active": false, "kinetic_energy": "O 52%, Fe 41%", "motion": "stretches Fe–O"}, {"frequency_cm-1": 226, "symmetry": "Bu (⊥ b)", "relative_intensity": 4, "raman_active": false, "kinetic_energy": "O 65%"}, {"frequency_cm-1": 230, "symmetry": "Bu (⊥ b)", "relative_intensity": 2, "raman_active": false, "kinetic_energy": "O 63%, Fe 22%", "motion": "stretches Fe–O"}, {"frequency_cm-1": 233, "symmetry": "Ag", "relative_intensity": null, "raman_active": true, "kinetic_energy": "O 72%"}, {"frequency_cm-1": 234, "symmetry": "Bg", "relative_intensity": null, "raman_active": true, "kinetic_energy": "O 65%, Fe 20%"}, {"frequency_cm-1": 236, "symmetry": "Ag", "relative_intensity": null, "raman_active": true, "kinetic_energy": "O 47%, Fe 36%"}, {"frequency_cm-1": 238, "symmetry": "Au (∥ b)", "relative_intensity": 2, "raman_active": false, "kinetic_energy": "O 67%, Fe 17%, P 15%"}, {"frequency_cm-1": 239, "symmetry": "Au (∥ b)", "relative_intensity": 4, "raman_active": false, "kinetic_energy": "O 63%, Fe 18%"}, {"frequency_cm-1": 247, "symmetry": "Ag", "relative_intensity": null, "raman_active": true, "kinetic_energy": "O 85%", "motion": "turns PO₄ groups"}, {"frequency_cm-1": 247, "symmetry": "Au (∥ b)", "relative_intensity": 0, "raman_active": false, "kinetic_energy": "O 62%, Fe 29%", "motion": "stretches Fe–O"}, {"frequency_cm-1": 249, "symmetry": "Bg", "relative_intensity": null, "raman_active": true, "kinetic_energy": "O 47%, Fe 29%"}, {"frequency_cm-1": 252, "symmetry": "Bu (⊥ b)", "relative_intensity": 5, "raman_active": false, "kinetic_energy": "O 53%, Fe 38%"}, {"frequency_cm-1": 255, "symmetry": "Bg", "relative_intensity": null, "raman_active": true, "kinetic_energy": "O 78%", "motion": "turns PO₄ groups"}, {"frequency_cm-1": 259, "symmetry": "Ag", "relative_intensity": null, "raman_active": true, "kinetic_energy": "O 73%, Fe 21%", "motion": "turns PO₄ groups"}, {"frequency_cm-1": 263, "symmetry": "Bu (⊥ b)", "relative_intensity": 1, "raman_active": false, "kinetic_energy": "O 72%"}, {"frequency_cm-1": 269, "symmetry": "Bu (⊥ b)", "relative_intensity": 16, "raman_active": false, "kinetic_energy": "O 51%, Fe 34%", "motion": "stretches Fe–O"}, {"frequency_cm-1": 279, "symmetry": "Ag", "relative_intensity": null, "raman_active": true, "kinetic_energy": "O 67%, Fe 23%", "motion": "stretches Fe–O"}, {"frequency_cm-1": 281, "symmetry": "Bg", "relative_intensity": null, "raman_active": true, "kinetic_energy": "O 58%, Fe 31%", "motion": "stretches Fe–O"}, {"frequency_cm-1": 295, "symmetry": "Bg", "relative_intensity": null, "raman_active": true, "kinetic_energy": "O 65%, Fe 19%, P 16%", "motion": "stretches Fe–O"}, {"frequency_cm-1": 303, "symmetry": "Au (∥ b)", "relative_intensity": 0, "raman_active": false, "kinetic_energy": "O 74%"}, {"frequency_cm-1": 314, "symmetry": "Au (∥ b)", "relative_intensity": 0, "raman_active": false, "kinetic_energy": "O 56%, Fe 32%", "motion": "stretches Fe–O"}, {"frequency_cm-1": 319, "symmetry": "Bu (⊥ b)", "relative_intensity": 23, "raman_active": false, "kinetic_energy": "O 63%, Fe 26%", "motion": "stretches Fe–O"}, {"frequency_cm-1": 325, "symmetry": "Ag", "relative_intensity": null, "raman_active": true, "kinetic_energy": "O 63%, Fe 23%"}, {"frequency_cm-1": 331, "symmetry": "Bg", "relative_intensity": null, "raman_active": true, "kinetic_energy": "O 56%, Fe 29%"}, {"frequency_cm-1": 332, "symmetry": "Bg", "relative_intensity": null, "raman_active": true, "kinetic_energy": "O 64%, Fe 23%", "motion": "stretches Fe–O"}, {"frequency_cm-1": 336, "symmetry": "Bu (⊥ b)", "relative_intensity": 18, "raman_active": false, "kinetic_energy": "O 54%, Fe 37%", "motion": "stretches Fe–O"}, {"frequency_cm-1": 342, "symmetry": "Ag", "relative_intensity": null, "raman_active": true, "kinetic_energy": "O 59%, Fe 30%", "motion": "stretches Fe–O"}, {"frequency_cm-1": 344, "symmetry": "Au (∥ b)", "relative_intensity": 1, "raman_active": false, "kinetic_energy": "O 63%, Fe 26%", "motion": "stretches Fe–O"}, {"frequency_cm-1": 409, "symmetry": "Bu (⊥ b)", "relative_intensity": 0, "raman_active": false, "kinetic_energy": "O 97%", "motion": "bends PO₄ groups"}, {"frequency_cm-1": 415, "symmetry": "Bg", "relative_intensity": null, "raman_active": true, "kinetic_energy": "O 98%", "motion": "bends PO₄ groups"}, {"frequency_cm-1": 421, "symmetry": "Bg", "relative_intensity": null, "raman_active": true, "kinetic_energy": "O 97%", "motion": "bends PO₄ groups"}, {"frequency_cm-1": 427, "symmetry": "Au (∥ b)", "relative_intensity": 0, "raman_active": false, "kinetic_energy": "O 94%", "motion": "bends PO₄ groups"}, {"frequency_cm-1": 429, "symmetry": "Ag", "relative_intensity": null, "raman_active": true, "kinetic_energy": "O 95%", "motion": "bends PO₄ groups"}, {"frequency_cm-1": 436, "symmetry": "Bu (⊥ b)", "relative_intensity": 1, "raman_active": false, "kinetic_energy": "O 94%", "motion": "bends PO₄ groups"}, {"frequency_cm-1": 439, "symmetry": "Ag", "relative_intensity": null, "raman_active": true, "kinetic_energy": "O 97%", "motion": "bends PO₄ groups"}, {"frequency_cm-1": 441, "symmetry": "Ag", "relative_intensity": null, "raman_active": true, "kinetic_energy": "O 95%", "motion": "bends PO₄ groups"}, {"frequency_cm-1": 443, "symmetry": "Au (∥ b)", "relative_intensity": 0, "raman_active": false, "kinetic_energy": "O 95%", "motion": "bends PO₄ groups"}, {"frequency_cm-1": 449, "symmetry": "Au (∥ b)", "relative_intensity": 0, "raman_active": false, "kinetic_energy": "O 88%", "motion": "bends PO₄ groups"}, {"frequency_cm-1": 458, "symmetry": "Au (∥ b)", "relative_intensity": 0, "raman_active": false, "kinetic_energy": "O 94%", "motion": "bends PO₄ groups"}, {"frequency_cm-1": 459, "symmetry": "Bg", "relative_intensity": null, "raman_active": true, "kinetic_energy": "O 90%", "motion": "bends PO₄ groups"}, {"frequency_cm-1": 462, "symmetry": "Bg", "relative_intensity": null, "raman_active": true, "kinetic_energy": "O 95%", "motion": "bends PO₄ groups"}, {"frequency_cm-1": 465, "symmetry": "Ag", "relative_intensity": null, "raman_active": true, "kinetic_energy": "O 87%", "motion": "bends PO₄ groups"}, {"frequency_cm-1": 469, "symmetry": "Bu (⊥ b)", "relative_intensity": 0, "raman_active": false, "kinetic_energy": "O 92%", "motion": "bends PO₄ groups"}, {"frequency_cm-1": 476, "symmetry": "Bu (⊥ b)", "relative_intensity": 1, "raman_active": false, "kinetic_energy": "O 93%", "motion": "bends PO₄ groups"}, {"frequency_cm-1": 532, "symmetry": "Au (∥ b)", "relative_intensity": 12, "raman_active": false, "kinetic_energy": "O 72%, P 28%", "motion": "bends PO₄ groups"}, {"frequency_cm-1": 534, "symmetry": "Ag", "relative_intensity": null, "raman_active": true, "kinetic_energy": "O 70%, P 29%", "motion": "bends PO₄ groups"}, {"frequency_cm-1": 556, "symmetry": "Bu (⊥ b)", "relative_intensity": 20, "raman_active": false, "kinetic_energy": "O 72%, P 26%", "motion": "bends PO₄ groups"}, {"frequency_cm-1": 558, "symmetry": "Bg", "relative_intensity": null, "raman_active": true, "kinetic_energy": "O 75%, P 23%", "motion": "bends PO₄ groups"}, {"frequency_cm-1": 561, "symmetry": "Ag", "relative_intensity": null, "raman_active": true, "kinetic_energy": "O 78%, P 21%", "motion": "bends PO₄ groups"}, {"frequency_cm-1": 561, "symmetry": "Au (∥ b)", "relative_intensity": 9, "raman_active": false, "kinetic_energy": "O 78%, P 21%", "motion": "bends PO₄ groups"}, {"frequency_cm-1": 564, "symmetry": "Bu (⊥ b)", "relative_intensity": 7, "raman_active": false, "kinetic_energy": "O 77%, P 22%", "motion": "bends PO₄ groups"}, {"frequency_cm-1": 566, "symmetry": "Bg", "relative_intensity": null, "raman_active": true, "kinetic_energy": "O 78%, P 21%", "motion": "bends PO₄ groups"}, {"frequency_cm-1": 569, "symmetry": "Au (∥ b)", "relative_intensity": 2, "raman_active": false, "kinetic_energy": "O 75%, P 24%", "motion": "bends PO₄ groups"}, {"frequency_cm-1": 571, "symmetry": "Bg", "relative_intensity": null, "raman_active": true, "kinetic_energy": "O 82%, P 17%", "motion": "bends PO₄ groups"}, {"frequency_cm-1": 573, "symmetry": "Bu (⊥ b)", "relative_intensity": 21, "raman_active": false, "kinetic_energy": "O 71%, P 28%", "motion": "bends PO₄ groups"}, {"frequency_cm-1": 574, "symmetry": "Ag", "relative_intensity": null, "raman_active": true, "kinetic_energy": "O 81%, P 18%", "motion": "bends PO₄ groups"}, {"frequency_cm-1": 585, "symmetry": "Bg", "relative_intensity": null, "raman_active": true, "kinetic_energy": "O 77%, P 22%", "motion": "bends PO₄ groups"}, {"frequency_cm-1": 586, "symmetry": "Bu (⊥ b)", "relative_intensity": 12, "raman_active": false, "kinetic_energy": "O 84%, P 16%", "motion": "bends PO₄ groups"}, {"frequency_cm-1": 588, "symmetry": "Ag", "relative_intensity": null, "raman_active": true, "kinetic_energy": "O 75%, P 24%", "motion": "bends PO₄ groups"}, {"frequency_cm-1": 589, "symmetry": "Au (∥ b)", "relative_intensity": 4, "raman_active": false, "kinetic_energy": "O 77%, P 20%", "motion": "bends PO₄ groups"}, {"frequency_cm-1": 594, "symmetry": "Ag", "relative_intensity": null, "raman_active": true, "kinetic_energy": "O 78%, P 20%", "motion": "bends PO₄ groups"}, {"frequency_cm-1": 595, "symmetry": "Bu (⊥ b)", "relative_intensity": 13, "raman_active": false, "kinetic_energy": "O 73%, P 23%", "motion": "bends PO₄ groups"}, {"frequency_cm-1": 598, "symmetry": "Au (∥ b)", "relative_intensity": 0, "raman_active": false, "kinetic_energy": "O 78%, P 20%", "motion": "bends PO₄ groups"}, {"frequency_cm-1": 602, "symmetry": "Bu (⊥ b)", "relative_intensity": 0, "raman_active": false, "kinetic_energy": "O 85%", "motion": "bends PO₄ groups"}, {"frequency_cm-1": 609, "symmetry": "Bg", "relative_intensity": null, "raman_active": true, "kinetic_energy": "O 80%, P 17%", "motion": "bends PO₄ groups"}, {"frequency_cm-1": 612, "symmetry": "Ag", "relative_intensity": null, "raman_active": true, "kinetic_energy": "O 74%, P 24%", "motion": "bends PO₄ groups"}, {"frequency_cm-1": 618, "symmetry": "Au (∥ b)", "relative_intensity": 0, "raman_active": false, "kinetic_energy": "O 80%, P 17%", "motion": "bends PO₄ groups"}, {"frequency_cm-1": 621, "symmetry": "Bg", "relative_intensity": null, "raman_active": true, "kinetic_energy": "O 81%, P 17%", "motion": "bends PO₄ groups"}, {"frequency_cm-1": 930, "symmetry": "Bu (⊥ b)", "relative_intensity": 14, "raman_active": false, "kinetic_energy": "O 93%", "motion": "stretches P–O"}, {"frequency_cm-1": 931, "symmetry": "Au (∥ b)", "relative_intensity": 9, "raman_active": false, "kinetic_energy": "O 94%", "motion": "stretches P–O"}, {"frequency_cm-1": 938, "symmetry": "Ag", "relative_intensity": null, "raman_active": true, "kinetic_energy": "O 95%", "motion": "stretches P–O"}, {"frequency_cm-1": 939, "symmetry": "Bg", "relative_intensity": null, "raman_active": true, "kinetic_energy": "O 99%", "motion": "stretches P–O symmetrically"}, {"frequency_cm-1": 943, "symmetry": "Bu (⊥ b)", "relative_intensity": 57, "raman_active": false, "kinetic_energy": "O 83%, P 17%", "motion": "stretches P–O"}, {"frequency_cm-1": 945, "symmetry": "Au (∥ b)", "relative_intensity": 46, "raman_active": false, "kinetic_energy": "O 78%, P 22%", "motion": "stretches P–O"}, {"frequency_cm-1": 953, "symmetry": "Bg", "relative_intensity": null, "raman_active": true, "kinetic_energy": "O 93%", "motion": "stretches P–O"}, {"frequency_cm-1": 958, "symmetry": "Ag", "relative_intensity": null, "raman_active": true, "kinetic_energy": "O 93%", "motion": "stretches P–O"}, {"frequency_cm-1": 975, "symmetry": "Au (∥ b)", "relative_intensity": 41, "raman_active": false, "kinetic_energy": "O 82%, P 18%", "motion": "stretches P–O"}, {"frequency_cm-1": 976, "symmetry": "Bu (⊥ b)", "relative_intensity": 61, "raman_active": false, "kinetic_energy": "O 77%, P 23%", "motion": "stretches P–O"}, {"frequency_cm-1": 977, "symmetry": "Ag", "relative_intensity": null, "raman_active": true, "kinetic_energy": "O 66%, P 34%", "motion": "stretches P–O antisymmetrically"}, {"frequency_cm-1": 987, "symmetry": "Bg", "relative_intensity": null, "raman_active": true, "kinetic_energy": "O 61%, P 39%", "motion": "stretches P–O antisymmetrically"}, {"frequency_cm-1": 987, "symmetry": "Bu (⊥ b)", "relative_intensity": 24, "raman_active": false, "kinetic_energy": "O 62%, P 38%", "motion": "stretches P–O antisymmetrically"}, {"frequency_cm-1": 996, "symmetry": "Au (∥ b)", "relative_intensity": 0, "raman_active": false, "kinetic_energy": "O 63%, P 37%", "motion": "stretches P–O antisymmetrically"}, {"frequency_cm-1": 1003, "symmetry": "Ag", "relative_intensity": null, "raman_active": true, "kinetic_energy": "O 61%, P 39%", "motion": "stretches P–O antisymmetrically"}, {"frequency_cm-1": 1004, "symmetry": "Bg", "relative_intensity": null, "raman_active": true, "kinetic_energy": "O 58%, P 42%", "motion": "stretches P–O antisymmetrically"}, {"frequency_cm-1": 1023, "symmetry": "Ag", "relative_intensity": null, "raman_active": true, "kinetic_energy": "O 60%, P 40%", "motion": "stretches P–O antisymmetrically"}, {"frequency_cm-1": 1024, "symmetry": "Bu (⊥ b)", "relative_intensity": 100, "raman_active": false, "kinetic_energy": "O 59%, P 41%", "motion": "stretches P–O antisymmetrically"}, {"frequency_cm-1": 1028, "symmetry": "Au (∥ b)", "relative_intensity": 18, "raman_active": false, "kinetic_energy": "O 61%, P 39%", "motion": "stretches P–O antisymmetrically"}, {"frequency_cm-1": 1035, "symmetry": "Bg", "relative_intensity": null, "raman_active": true, "kinetic_energy": "O 60%, P 39%", "motion": "stretches P–O antisymmetrically"}, {"frequency_cm-1": 1035, "symmetry": "Ag", "relative_intensity": null, "raman_active": true, "kinetic_energy": "O 57%, P 43%", "motion": "stretches P–O antisymmetrically"}, {"frequency_cm-1": 1041, "symmetry": "Bu (⊥ b)", "relative_intensity": 37, "raman_active": false, "kinetic_energy": "O 58%, P 42%", "motion": "stretches P–O antisymmetrically"}, {"frequency_cm-1": 1043, "symmetry": "Ag", "relative_intensity": null, "raman_active": true, "kinetic_energy": "O 61%, P 39%", "motion": "stretches P–O antisymmetrically"}, {"frequency_cm-1": 1044, "symmetry": "Au (∥ b)", "relative_intensity": 1, "raman_active": false, "kinetic_energy": "O 58%, P 42%", "motion": "stretches P–O antisymmetrically"}, {"frequency_cm-1": 1045, "symmetry": "Au (∥ b)", "relative_intensity": 42, "raman_active": false, "kinetic_energy": "O 57%, P 43%", "motion": "stretches P–O antisymmetrically"}, {"frequency_cm-1": 1061, "symmetry": "Bu (⊥ b)", "relative_intensity": 45, "raman_active": false, "kinetic_energy": "O 57%, P 43%", "motion": "stretches P–O antisymmetrically"}, {"frequency_cm-1": 1066, "symmetry": "Bg", "relative_intensity": null, "raman_active": true, "kinetic_energy": "O 58%, P 41%", "motion": "stretches P–O antisymmetrically"}, {"frequency_cm-1": 1084, "symmetry": "Ag", "relative_intensity": null, "raman_active": true, "kinetic_energy": "O 57%, P 43%", "motion": "stretches P–O antisymmetrically"}, {"frequency_cm-1": 1099, "symmetry": "Bg", "relative_intensity": null, "raman_active": true, "kinetic_energy": "O 57%, P 42%", "motion": "stretches P–O antisymmetrically"}, {"frequency_cm-1": 1102, "symmetry": "Au (∥ b)", "relative_intensity": 10, "raman_active": false, "kinetic_energy": "O 56%, P 44%", "motion": "stretches P–O antisymmetrically"}, {"frequency_cm-1": 1122, "symmetry": "Bg", "relative_intensity": null, "raman_active": true, "kinetic_energy": "O 57%, P 43%", "motion": "stretches P–O antisymmetrically"}, {"frequency_cm-1": 1133, "symmetry": "Bu (⊥ b)", "relative_intensity": 19, "raman_active": false, "kinetic_energy": "O 56%, P 44%", "motion": "stretches P–O antisymmetrically"}]}, "ground_state": {"method": "r²SCAN+U", "program": "dft", "energy_above_hull_meV_per_atom": 0, "magnetic_order": "antiferromagnetic"}, "notes_on_the_results": {"notes": ["The Born charges, as means over directions and each element's atoms, are 2.60 for Sr, 2.32 for Fe, 3.51 for P and −1.78 for O. A line's dipole needn't follow from the mean Born charges, since their principal values run from 2.76 to 4.07 for P and from −3.11 to −0.98 for O."]}, "run_times": {"this_property": ["r²SCAN+U finite-difference Γ-point phonons with their ground state (52 atoms, 18 k-points, spin-polarised): 50 min on 16 vCPUs (AMD EPYC).", "r²SCAN+U single point with Berry-phase polarisation, 79 runs (52 atoms, 36 k-points, spin-polarised): 34 s to 3.9 min each on 16 vCPUs, summing to 1.7 h.", "HSE06 single point (52 atoms, 9 k-points, spin-polarised): 23 min on 16 vCPUs (AMD EPYC).", "HSE06 DFPT permittivity and Born charges with their ground state (52 atoms, 9 k-points, further k-points of its own for the field's response, spin-polarised): 33 min on 32 vCPUs (Intel Xeon).", "Together these used 64 vCPU-hours."]}}